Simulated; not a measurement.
{"formula": "Ca6InO8", "space_group": "Fm-3m", "property": "surface energy and work function", "of": {"face": "(1 1 1)", "termination": "half a plane of Ca, with O at 1.38 Å beneath it as cut"}, "method": {"name": "r²SCAN on a slab", "program": "dft", "known_error": "In our r²SCAN tests on four faces of Fe and Ni, work functions were 0.25 to 1.0 eV too low, and Fe's mean surface energy matched measurement; other magnets' are untested."}, "notes": ["The slab was started in the crystal's magnetic order, and no other was tried at the face.", "The surface stress is rough: in our test on one face of a metal, it went from 0.8 to 1.9 N/m with the mesh and the thickness.", "The cut leaves half of one plane on each side, and a face that ends in a whole plane can have very different values.", "The cut breaks 22.8 Ca–O (2.38 to 2.39 Å) bonds per nm², for the two new faces together.", "The slab is bare and stoichiometric. A learned potential (PET-OMat) chose its cut and starting positions, from which r²SCAN relaxed it. A reconstruction may have been missed, and no other thickness was tried.", "The remaining notes are on the crystal's structure and ground state.", "r²SCAN can give a metal moments that are too large, or that the real one lacks, and can choose the wrong order."], "caution": "The crystal's structure or ground state is in some doubt; see the notes after the results.", "structure": {"cell": {"a": 9.539}, "sites": [["Ca", "24d", 0, 0.25, 0.25], ["In", "4a", 0, 0, 0], ["O", "8c", 0.25, 0.25, 0.25], ["O", "24e", 0.2278, 0, 0]], "relaxed_in": "r²SCAN", "starting_structure": "a calculated one from the Alexandria database", "slab": {"atoms": 60, "thickness_A": 11.0, "surface_cell": {"a": 6.75, "b": 11.68, "gamma": 90.0}}}, "values": {"surface_energy_J_per_m2": 1.55, "work_function_eV": 2.1, "tensile_surface_stress_averaged_over_directions_N_per_m": -1.2, "outer_atoms_move_out_from_slab_middle_A": {"Ca": -0.3}}, "ground_state": {"method": "r²SCAN", "program": "dft", "energy_above_hull_meV_per_atom": 80, "magnetic_order": "ferromagnetic", "kind_of_order_is_decided_in_this_method": false}, "notes_on_the_results": {"notes": ["Another cut of this face gives 1.58 J/m², as the mean of its two sides.", "The remaining notes are on the crystal's structure and ground state.", "The magnetic order is undecided, since the lowest states are too close to rank with confidence.", "The ground state's Fermi level lies about 0.2 eV below a gap of about 3.8 eV, with 1 hole between them for every 15 atoms. The crystal's carriers and moments are those of holes in its anions' p bands. A functional without exact exchange spreads such holes too far, and so can a hybrid on the same symmetric structure. A real crystal would probably trap them, on single anions or in bonds between two, and not be a magnetic metal."]}, "run_times": {"this_property": ["The learned potential PET-OMat, first guess at the structure, which DFT may not use (15 atoms): 9 s on 4 vCPUs (AMD EPYC).", "The learned potential PET-OMat, screening and relaxations of candidate slabs, 3 runs (at most 96 atoms): from 53 s (1 face) to 2.8 min (7 faces) on 16 vCPUs (AMD EPYC), summing to 4.7 min.", "r²SCAN relaxation in a fixed cell, 4 runs (spin-polarised, cell with vacuum): from 56 s (30 atoms, 36 k-points, 5 steps) to 4.7 min (60 atoms, 24 k-points, 6 steps) on 16 vCPUs (AMD EPYC), summing to 9.6 min.", "r²SCAN single point, 2 runs (spin-polarised): 6.1 min (45 atoms, 81 k-points, cell with vacuum) and 7.0 min (15 atoms, 1,134 k-points) on 4 vCPUs (Intel Xeon).", "r²SCAN single point, 6 runs (spin-polarised): from 49 s (30 atoms, 81 k-points, cell with vacuum) to 5.0 min (60 atoms, 45 k-points, cell with vacuum) on 16 vCPUs (AMD EPYC), summing to 15 min.", "Together these used 8.7 vCPU-hours.", "These runs were for 4 cuts of its faces together."]}}